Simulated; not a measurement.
{"formula": "La2RuIn8", "space_group": "P4/mmm", "property": "optical response and colour of a metal", "method": {"name": "r²SCAN", "program": "dft", "known_error": "In our tests on 21 metals, its reflectance near 633 nm missed the measured one by 4 percentage points in the median, but by 19 to 28 in copper, TiN and AuAl₂, and in an earlier test by 38 in VN."}, "notes": ["The spectrum is that of independent particles, without local fields or spin–orbit coupling. The free electrons' damping isn't calculated, but taken as 0.1 eV. The transitions between bands are smeared by 0.1 eV, and their lifetimes, which would smooth peaks and dips, are left out.", "A reflectance is a flat surface's at normal incidence, and the colour is that of its mirror reflection in daylight. They and ε are means over polarisations. The film is free-standing and has that mean ε, and the sunlight is AM1.5G. The sphere is far smaller than the wavelength, and a value for a range is a mean over photon energy.", "r²SCAN misplaces the f levels of La, so the transitions from or to them are unreliable.", "The lowest plasmon is taken as the first energy at which ε₁ rises through zero with an ε₂ under 2, or under 5 if that zero is sharp. The strongest peak of energy loss can lie far higher. Over 8 eV ε₁ often grazes zero, so the plasmon can be many eV wide, and another zero could have counted. Its energy hasn't been tested against measurement."], "values": {"unscreened_plasma_energy_of_free_electrons_eV": 4.08, "least_unscreened_plasma_energy_over_polarisations_eV": 3.06, "polarisation_of_plasmon_and_onset": "across c", "lowest_plasmon_eV": 12.07, "interband_onset_eV": null, "reflectance_percent": {"450 nm": 60, "550 nm": 62, "633 nm": 64, "650 nm": 65}, "permittivity_at_633_nm": {"ε1": -8.4, "ε2": 23}, "interband_ε2": {"0.5 eV": 58, "0.75 eV": 44, "1 eV": 42, "1.25 eV": 41, "1.5 eV": 35, "2 eV": 22, "3 eV": 11, "5 eV": 8.3}, "plasmonic_quality_−ε1/ε2_at_633_nm": 0.37, "colour_CIELAB": {"L*": 83, "a*": 0, "b*": 2, "C*": 2}, "sunlight_absorbed_by_an_opaque_piece_percent": 36, "daylight_through_a_10_nm_film_percent": 21, "width_of_hyperbolic_range_eV": 0.0, "absorption_of_a_small_sphere_in_water_um2_per_um3": {"400 to 700 nm": 17, "700 to 1350 nm": 3.9}, "mean_interband_ε2_from_800_to_2500_nm": 43}, "structure": {"cell": {"a": 4.714, "c": 12.483}, "sites": [["La", "2g", 0, 0, 0.3052], ["Ru", "1a", 0, 0, 0], ["In", "2e", 0, 0.5, 0.5], ["In", "2h", 0.5, 0.5, 0.3051], ["In", "4i", 0, 0.5, 0.1166]], "relaxed_in": "r²SCAN", "starting_structure": "a calculated one, made by putting other elements into a structure from the Materials Project or the Crystallography Open Database and relaxing it with the learned potential PET-OMat"}, "ground_state": {"method": "r²SCAN", "program": "dft", "energy_above_hull_meV_per_atom": 4, "magnetic_order": "none"}, "notes_on_the_results": {"notes": ["The free electrons' plasma energy is 4.08 eV (4.5 across c and 3.1 along c). The plasmon is given for light polarised across c, where the crystal conducts best. That polarisation's ε₁ first rises through zero at 0.92 eV, but with an ε₂ of 34 that is too damped to count as a plasmon. The lowest zero that is sharp, or has little loss, is the plasmon at 12.07 eV.", "For light polarised across c, the ε₂ of the transitions between bands is already over 1 at 0.3 eV, the lowest energy that is looked at, so no onset is given. A clear window, in which it stays under 1 just above the plasmon, is looked for only where the plasmon lies under 5 eV.", "The absorption of a small sphere of it in water has no strong, clear peak between 0.5 and 5 eV, but rises to 63 μm² per μm³ by 5 eV. The sphere's plasmon needs ε₁ near −3.5 and a small ε₂.", "From 0.44 eV to 0.92 eV, ε₁ is negative for one polarisation and positive for another, and that is the widest of several such stretches. But to count as hyperbolic it has to be larger in size than ε₂ in both, and no such range is 0.05 eV wide. Within that stretch it comes nearest at 0.64 eV, where ε is −29 + 46i across c and 8.2 + 71i along c."]}, "run_times": {"this_property": ["r²SCAN single point with independent-particle optics (11 atoms, 256 k-points, 128-point k-mesh for the optics, 180 bands, k·p interpolation between the k-points): 2.2 min on 4 vCPUs (AMD EPYC)."]}}